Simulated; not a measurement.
{"formula": "Ag3AuSeS", "space_group": "I2_13", "property": "point defect", "of": {"defect": "Au on Ag's site", "site": ["Ag", "12b", 0.8633, 0, 0.25]}, "method": {"name": "HSE06 supercell at one k-point, with the atoms held where r²SCAN left them after a search in PBEsol, and corrected for its size", "program": "VASP 6.6.1, with our DFT code for the band gap and the permittivities, and pydefect 0.10.1 for the correction"}, "notes": ["Where Au has a partly filled d or f shell, its levels are less sure, since its structures and spins come from semilocal functionals, and a hybrid too can misplace such a shell.", "An electron that might trap itself beside it wasn't sought. Only the nearest neighbours are listed, so longer bonds may be left out.", "The remaining notes are on the crystal's structure and ground state.", "r²SCAN puts Cu's and Ag's filled d levels too high, so such a compound's gap is typically 0.6 to 1.1 eV too narrow, and can close."], "caution": "Some of these results are doubtful; see the notes after them.", "structure": {"cell": {"a": 9.905}, "sites": [["Ag", "12b", 0.3694, 0, 0.25], ["Ag", "12b", 0.8633, 0, 0.25], ["Au", "8a", 0.1245, 0.1245, 0.1245], ["Se", "8a", 0.4808, 0.4808, 0.4808], ["S", "8a", 0.2622, 0.2622, 0.2622]], "relaxed_in": "r²SCAN", "starting_structure": "a calculated one from the Materials Project"}, "values": {"host_band_gap_eV": 1.0, "stable_charges": [0], "transition_levels": []}, "ground_state": {"method": "r²SCAN", "program": "our DFT code", "energy_above_hull_meV_per_atom": 5, "magnetic_order": "none"}, "notes_on_the_results": {"notes": ["Charges from +2 to −2 were calculated, in a supercell of 48 atoms whose images lie 9.9 Å apart. There, at one mean-value k-point, away from Γ, VASP relaxed 16 defect structures with PBEsol, and then, with r²SCAN, the best at each charge that the defect held. A relaxation stops, often at its first step in the second functional, once it is predicted to gain under 4 meV more in the first or 8 meV in the second, and that gain is counted. One that runs out of steps may have up to 50 meV left. The size correction (after Kumagai and Oba) uses a static permittivity of 21, from our DFT code's perturbation theory with r²SCAN. That functional gives this crystal a direct gap of only 0.49 eV, so the permittivity is a rough one, from a coarse k-mesh that avoids the points of high symmetry. Of two sites it is on the one that is lowest at a charge of 0, by 0.19 eV in PBEsol. Its other charges were started only there, and on another site its levels may differ.", "VASP then ran HSE06 on one of the defect's structures and on the perfect cell, with the atoms held. Those are the states that were stable in r²SCAN or might become so, with any other spin that lay lowest in PBEsol but that neither of the two could hold, and the hybrid hasn't tested any other charge. The valence-band top is the perfect cell's highest level, moved by r²SCAN's step from its k-point to the true top, and the gap of 1.0 eV is HSE06's by our DFT code. These values leave out spin–orbit coupling, which widens the ground state's gap by 0.02 eV.", "The defect is neutral at every Fermi level, with no level found in the gap. No positive state was found to be stable in the gap. No negative state was found to be stable in the gap.", "Counting from the valence-band top, the study from r²SCAN's energies, in the same gap, has no level in the gap.", "At a charge of 0, it has 2 S at 2.33 Å and 2 Ag at 2.81 to 2.88 Å, where Ag had 2 S at 2.67 Å, 2 Se at 2.92 Å, 4 Ag at 3.01 to 3.06 Å and 2 Au at 3.12 Å (of which 2 Ag are now 3.65 Å away, 2 Au are now 4.05 Å away and 2 Se are now 3.47 Å away), and lies 1.0 Å off the site."], "on_the_method": {"known_error": "This sort of defect wasn't checked systematically, but donors' levels deeper than 0.1 eV were 0.3 eV from measured ones on average, and anion vacancies' 0.5 eV."}}, "run_times": {"this_property": ["Our DFT code, HSE06 single point with band energies (24 atoms, 32 k-points, bands at 1 k-point): 2.5 min on 32 vCPUs (Intel Xeon).", "Our DFT code, r²SCAN single point with band energies (24 atoms, 32 k-points, bands at 4 k-points): 40 s on 4 vCPUs (Intel Xeon).", "Our DFT code, r²SCAN DFPT permittivity and Born charges with their ground state (24 atoms, 3×3×3 k-mesh): 20 min on 16 vCPUs (Intel Xeon).", "Our DFT code, r²SCAN DFPT Γ-point phonons with their ground state (24 atoms, 3×3×3 k-mesh): 68 min on 16 vCPUs (AMD EPYC).", "pydefect, finite-size charge corrections, 12 runs: 2 to 3 s each on 4 vCPUs (AMD EPYC), summing to 25 s.", "Its runs, timed or not, include those on the perfect crystal, and the semilocal search for the defect's structures."]}}